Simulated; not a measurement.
{"formula": "TlBS2", "space_group": "R-3m", "property": "lattice thermal conductivity", "of": {"temperature_K": 300}, "method": {"name": "the phonons' Boltzmann equation with three-phonon, four-phonon and isotope scattering, and wave-like tunnelling between branches, on forces from r²SCAN", "program": "The DFT code, phono3py 4.13 and FourPhonon 1.3, with our own scripts for the force constants", "known_error": "In our test of r²SCAN near 300 K on 44 crystals that are bonded in three dimensions, it lay typically 13% above single crystals' measured values and 50% above polycrystals', and one in ten was off by a factor of 2."}, "notes": ["The conductivity is a mean over directions, for the perfect lattice as it is at 0 K, whether or not that survives to this temperature.", "The force constants were fitted to the forces in 58 randomly displaced supercells, with Born charges found by perturbation theory with r²SCAN.", "The strongest bonds set the cubic forces' share, which says little of a loosely held atom.", "The carriers' medians are weighted by the heat that each mode carries, and that of the free path needn't be the product of the other two. These medians follow whichever modes still carry the heat, so more scattering can raise them.", "The carriers' speed along a direction is only its part that way, and the figures that name no direction are of the mean.", "Branches are counted from the lowest at each wavevector.", "The phonons' mesh has 225 wavevectors, and a listed mode's share of the heat is that of all its equivalent wavevectors together. The modes nearest Γ also stand for the longer waves that the mesh misses, so their shares, and those of the lowest frequencies, depend on the mesh. The four-phonon rates are sampled at random, so the lifetime and share of a mode that is scattered mostly that way can be far off.", "Tunnelling between branches is in the conductivity, and is left out of the shares of the heat and of the medians.", "Wavevectors q are in the reciprocal axes of the conventional cell.", "The vibrations are calculated without spin–orbit coupling, which can shift them with such heavy atoms.", "The remaining notes are on the crystal's structure and ground state.", "The gap in r²SCAN is typically 20 to 30% too narrow, by our tests."], "caution": "Some of these results are doubtful; see the notes after them.", "structure": {"cell": {"a": 10.01, "c": 17.75}, "sites": [["Tl", "18h", 0.1338, 0.8662, 0.0919], ["B", "18h", 0.1022, 0.8978, 0.2959], ["S", "18h", 0.1062, 0.8938, 0.7375], ["S", "18h", 0.1256, 0.8744, 0.4056]], "relaxed_in": "r²SCAN", "starting_structure": "a measured one from the Crystallography Open Database"}, "values": {"conductivity_W_per_m_K": 0.85, "conductivity_by_axis_W_per_m_K": {"a": 1.1, "b": 1.1, "c": 0.32}, "isotopically_pure_conductivity_W_per_m_K": 0.86, "conductivity_in_100_nm_grains_W_per_m_K": 0.79, "conductivity_by_axis_within_one_100_nm_grain_W_per_m_K": {"a": 1.1, "b": 1.1, "c": 0.27}, "frequency_below_which_heat_is_carried_in_100_nm_grains_cm-1": {"50%": 123, "90%": 309}, "percent_of_heat_by_the_lowest_three_branches_in_100_nm_grains": 37, "lattice_thermal_diffusivity_mm2_per_s": 0.54, "isochoric_heat_capacity_MJ_per_m3_K": 1.56, "heat_carriers": {"median_free_path_nm": 3.2, "median_speed_km_per_s": 1.5, "median_lifetime_ps": 2.8, "percent_of_heat_capacity_that_carries_half_the_heat": 3.8}, "heat_carriers_along_the_best_direction": {"median_speed_km_per_s": 1.2, "median_lifetime_ps": 2.3, "percent_of_heat_capacity_that_carries_half_the_heat": 2.4}, "heat_carriers_along_the_worst_direction": {"median_speed_km_per_s": 1.3, "median_lifetime_ps": 11, "percent_of_heat_capacity_that_carries_half_the_heat": 0.14}, "frequency_below_which_heat_is_carried_cm-1": {"50%": 66, "90%": 304}, "percent_of_heat_by_frequency_cm-1": {"0 to 50": 49, "50 to 100": 3, "100 to 150": 7, "150 to 200": 8, "200 to 250": 11, "250 to 300": 11, "300 to 350": 7, "over 350": 4}, "percent_of_heat_by_branch": {"1": 17, "2": 15, "3": 10, "4": 0, "5": 1, "6": 0, "7 to 72": 57}, "modes_that_carry_the_most_heat": [{"branch": 2, "at": "q = (1/5, 0, 0)", "equivalent_wavevectors": 6, "frequency_cm-1": 15, "speed_km_per_s": 1.7, "lifetime_ps": 21, "percent_of_heat": 4.0}, {"branch": 3, "at": "q = (1/5, 0, 0)", "equivalent_wavevectors": 6, "frequency_cm-1": 23, "speed_km_per_s": 2.5, "lifetime_ps": 9.6, "percent_of_heat": 4.0}, {"branch": 1, "at": "q = (1/5, 0, 1/3)", "equivalent_wavevectors": 6, "frequency_cm-1": 17, "speed_km_per_s": 1.9, "lifetime_ps": 13, "percent_of_heat": 2.4}, {"branch": 1, "at": "q = (1/5, 0, 0)", "equivalent_wavevectors": 6, "frequency_cm-1": 7, "speed_km_per_s": 1.2, "lifetime_ps": 24, "percent_of_heat": 2.4}, {"branch": 1, "at": "q = (0, 1/5, 1/3)", "equivalent_wavevectors": 6, "frequency_cm-1": 15, "speed_km_per_s": 1.6, "lifetime_ps": 17, "percent_of_heat": 2.3}, {"branch": 2, "at": "q = (0, 1/5, 1/3)", "equivalent_wavevectors": 6, "frequency_cm-1": 16, "speed_km_per_s": 1.9, "lifetime_ps": 11, "percent_of_heat": 2.1}, {"branch": 3, "at": "q = (1/5, 0, 1/3)", "equivalent_wavevectors": 6, "frequency_cm-1": 23, "speed_km_per_s": 2.1, "lifetime_ps": 8.0, "percent_of_heat": 2.0}, {"branch": 3, "at": "q = (0, 0, 1/3)", "equivalent_wavevectors": 2, "frequency_cm-1": 16, "speed_km_per_s": 2.5, "lifetime_ps": 16, "percent_of_heat": 1.9}], "heat_capacity_weighted_anharmonic_linewidth_percent_of_frequency": 3.4, "cubic_forces_at_classical_thermal_displacements_percent_of_harmonic": 16, "four_phonon_percent_of_heat_carrying_phonons_scattering": 19, "tunnelling_percent_of_conductivity": 28}, "ground_state": {"method": "r²SCAN", "program": "dft", "energy_above_hull_meV_per_atom": 0, "magnetic_order": "none"}, "notes_on_the_results": {"notes": ["The conductivity would be 21% higher without four-phonon scattering, and unchanged in the relaxation-time approximation.", "Our own correction for the longest sound waves, which phono3py's mesh samples poorly, gives 7% of the conductivity.", "The grains' walls are taken to scatter every phonon. The conductivity in grains includes 0.24 W/(m K) of tunnelling, which was calculated again with the walls' scattering added to the modes' widths. The values by axis within one grain include tunnelling.", "Tunnelling isn't calculated again for the mean values without four-phonon scattering and with one isotope of each element, but is held at 0.24 W/(m K).", "By the fitted force constants, the lowest optical mode at Γ is 28 cm⁻¹, with 100% of its kinetic energy on Tl; and the lowest mode of the waves that double the cell, at q = (0, 0, 3/2), is 14 cm⁻¹, moving the atoms mostly perpendicular to c, with 79% of its kinetic energy on Tl and 18% on S. Under 40 cm⁻¹ the fit can be off by tens of cm⁻¹, and can hide a weak instability. A mode can be low because its atoms are heavy, so these shares needn't show which atom is held most loosely.", "A separate calculation of its harmonic spectrum, by frozen waves, found no imaginary mode at its own wavevectors."]}, "run_times": {"this_property": ["Drawing of randomly displaced supercells: 3 s on 4 vCPUs (AMD EPYC).", "r²SCAN single point, 62 runs: from 8 s (72 atoms, 4 k-points) to 46 s (120 atoms, 12 k-points) on 16 vCPUs (AMD EPYC), summing to 17 min.", "r²SCAN DFPT permittivity and Born charges with their ground state (24 atoms, 50 k-points, further k-points of its own for the field's response): 25 s on 16 vCPUs (AMD EPYC).", "phono3py and FourPhonon, phonon Boltzmann transport with three-phonon scattering and randomly sampled four-phonon processes, after a fit of force constants to given forces (24 atoms, 225 three-phonon q-points): 5.0 min on 16 vCPUs (AMD EPYC).", "Together these used 5.9 vCPU-hours."]}}